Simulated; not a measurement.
{"material": "amorphous Ta₅₆W₂₅Ge₁₉ oxide", "nominal_atomic_percent": {"Ge": 5.38, "O": 71.67, "Ta": 15.86, "W": 7.08}, "how_its_cells_were_made": "The learned potential PET-MAD-S 1.6 cooled 6 melts of about 100 atoms (starting temperature 3900 to 4300 K) at 85 to 95 K/ps, with its pressure corrected to DFT's, to 45% of their starting temperature, and then to 300 K in a few ps. VASP, in r²SCAN+rVV10 without spin, then relaxed each glass's atoms and volume at 0 K. Springs kept the hot anions from pairing. So fast a quench leaves more disorder than a real glass has, and the composition may really crystallise or unmix.", "cells": 6, "density": {"method": "The volume that VASP's r²SCAN+rVV10 gave after the learned potential's quench.", "known_error": "It was 4% from the measured density (root mean square) in 45 oxide glasses and dense films.", "g_per_cm3": 6.37}, "thermal_conductivity": {"method": "Calculated by the harmonic theory of Allen and Feldman, in r²SCAN+rVV10 without spin, by our plane-wave PAW DFT code. That relaxed each cell's atoms again at its volume, to 0.003 eV/Å, and found its force constants by perturbation theory, at 500 eV and Γ. They were interpolated to 4×4×4 wavevectors, with the long-ranged forces of the Born charges. A mode's diffusivity sums its couplings to the others by the heat flux, and we gave that sum's delta function a Gaussian's standard deviation of 1.1 meV, which is four spacings of the lower half of the modes. The modes have Bose–Einstein statistics, and the structure is frozen at every temperature. Anharmonicity, the long free paths of sound waves, any electrons' heat and a film's interfaces are left out.", "known_error": "It usually reads low, and it failed its check on films. For about 55 bulk oxide glasses at room temperature, it gave a median 0.8 of the measured value, and 0.65 to 1.1 for eight in ten. About a quarter of those were measured as diffusivities, which we multiplied by our own heat capacities. For 19 oxide and nitride films the median was 0.8 too, but that range was 0.5 to 1.6, and it predicted the changes between one laboratory's films no better than assuming none. In–Zn and In–Ga–Zn oxides read 0.45 to 0.75, and no oxide of Hf or Zr could be checked. Other temperatures are nearly unchecked, and the cold values can be much lower still, as Si₃N₄'s was at 100 K.", "numerical_tests": "In tests on three to fourteen oxide cells each, other k-points, a higher cutoff or HSE06 moved the value at 300 K by under 2%. Twice the atoms moved Al₂O₃'s by 2%, and SiO₂'s by −1 ± 8%. VASP's force constants, with our own sum, agreed within 3% in two cells.", "cautions": ["Some of these results are doubtful; see the notes after them."], "at_300_k_w_per_m_k": 0.573, "its_standard_error_over_the_cells": 0.02, "by_cell_at_300_k_w_per_m_k": {"1": 0.489, "2": 0.563, "3": 0.619, "4": 0.57, "5": 0.542, "6": 0.652}, "thermal_diffusivity_at_300_k_mm2_per_s": 0.284, "by_temperature_w_per_m_k": {"100 K": 0.314, "150 K": 0.413, "200 K": 0.482, "250 K": 0.533, "300 K": 0.573, "400 K": 0.626, "500 K": 0.658, "600 K": 0.678}, "notes_on_the_results": {"cautions": ["In cells 3 and 4, some interpolated modes away from Γ are imaginary, and are left out."]}}, "minimum_thermal_conductivity": {"method": "Cahill and Pohl's formula, for comparison, with the speeds of sound from Voigt's averages of VASP's r²SCAN+rVV10 elastic constants. For those a learned potential proposed how the ions follow a strain.", "known_error": "For about 75 oxides and nitrides, the value at 300 K was a median 1.0 times the measured one, and 0.7 to 1.6 for eight in ten. Such cells' Young's moduli average about a fifth under the measured ones, so the speeds are probably a tenth low.", "longitudinal_and_transverse_speeds_km_per_s": [3.63, 2.04], "at_300_k_w_per_m_k": 0.67, "at_high_temperature_w_per_m_k": 0.71}, "thermodynamics": {"method": "Our harmonic sums over the same r²SCAN+rVV10 modes of our DFT code, at constant volume.", "known_error": "They weren't checked against measurements. They leave out anharmonicity, expansion, the glass transition and the configurational entropy.", "heat_capacity_j_per_g_k": {"100 K": 0.139, "150 K": 0.202, "200 K": 0.251, "250 K": 0.288, "300 K": 0.317, "400 K": 0.355, "500 K": 0.379, "600 K": 0.394}, "vibrational_entropy_at_300_k_j_per_k_and_mole_of_atoms": 20.2, "zero_point_energy_mev_per_atom": 74.3}, "vibrations": {"method": "Our sums over the same harmonic r²SCAN+rVV10 modes and Allen–Feldman diffusivities of our DFT code, with the cells pooled. A participation ratio is 1 where all atoms share a mode's energy equally.", "known_error": "They weren't checked against measurements. In four cells of various glasses, VASP's wavenumbers agreed within about 5 cm⁻¹ (root mean square). So small a cell describes the lowest band poorly, and overstates a localised mode's participation ratio.", "columns": ["per cent of the modes", "their mean diffusivity in mm²/s", "per cent of the conductivity at 300 K", "their mean participation ratio at Γ", "per cent of the infrared intensity at Γ, by the Born charges of every cell"], "by_wavenumber_per_cm": {"0 to 100": [11.3, 0.485, 26.4, 0.25, 0.8], "100 to 200": [17.1, 0.317, 25.2, 0.37, 4.3], "200 to 300": [16.3, 0.27, 19.1, 0.39, 11.5], "300 to 400": [13.7, 0.229, 12.2, 0.34, 10.0], "400 to 500": [11.4, 0.146, 5.6, 0.22, 8.6], "500 to 600": [6.5, 0.122, 2.2, 0.13, 11.1], "600 to 700": [6.3, 0.225, 3.2, 0.16, 24.7], "700 to 800": [5.9, 0.27, 2.9, 0.17, 19.2], "800 to 900": [3.8, 0.33, 1.7, 0.19, 6.1], "900 to 1000": [5.5, 0.21, 1.3, 0.18, 3.1], "1000 to 1100": [2.2, 0.041, 0.1, 0.07, 0.6]}}, "dielectric_response": {"method": "Perturbation theory in r²SCAN+rVV10 by our DFT code, on a shifted 2×2×2 mesh, with the ions' part from the harmonic modes at Γ. One soft mode can dominate that part in a cell, so these are medians over every cell.", "known_error": "These weren't themselves checked against measurements. In 356 oxide cells both constants were a median 2% above those of a method in VASP, whose static constant erred by about 25% against measured oxides. That one was 1.6 to 1.8 times too high for five of nine films with much La or Zr, and only 0.4 to 0.6 of the four highest measured constants, those of Nb₂O₅, SrTa₂O₆, LaLuO₃ and a bismuth borate.", "electronic_dielectric_constant": 3.74, "static_dielectric_constant": 14.7, "mean_born_charges_e": {"Ge": 4.03, "O": -2.22, "Ta": 6.27, "W": 5.5}}, "run_times": ["r²SCAN+rVV10 relaxation, perturbation theory with a field and Allen–Feldman sums in our DFT code, 6 runs (99 to 102 atoms): 582 to 709 s each on 16 vCPUs (AMD EPYC)."]}